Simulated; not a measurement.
{"formula": "C9H15N9OZn", "space_group": "Cc", "property": "band gap", "method": {"name": "HSE06, without phonons or spin–orbit coupling, but for the values that name the coupling", "program": "dft"}, "caution": "The crystal's structure or ground state is in some doubt; see the notes after the results.", "values": {"band_gap_eV": 5.97, "gap_type": "direct", "valence_top_at": "Γ", "conduction_bottom_at": "Γ", "least_direct_gap_eV": 5.97, "band_gap_with_spin_orbit_eV": 5.97}, "structure": {"cell": {"a": 12.701, "b": 13.66, "c": 8.909, "beta": 122.56}, "sites": [["Zn", "4a", 0.0025, 0.1564, -0.0064], ["C", "4a", 0.024, 0.4149, 0.5706], ["C", "4a", 0.1018, 0.2632, 0.7475], ["C", "4a", 0.2085, 0.3196, 0.6156], ["C", "4a", 0.2099, 0.1932, 0.8104], ["C", "4a", 0.2657, 0.2183, 0.2766], ["C", "4a", 0.2884, 0.2362, 0.7422], ["C", "4a", 0.3217, 0.1194, 0.3234], ["C", "4a", 0.3634, 0.4337, 0.0486], ["C", "4a", 0.4618, 0.4892, 0.204], ["O", "4a", 0.0168, 0.2566, 0.7761], ["N", "4a", 0.005, 0.0775, 0.1989], ["N", "4a", 0.0197, 0.0397, 0.8737], ["N", "4a", 0.0897, 0.1027, 0.3693], ["N", "4a", 0.0986, 0.033, 0.4734], ["N", "4a", 0.111, 0.3348, 0.6519], ["N", "4a", 0.1338, 0.3376, 0.1589], ["N", "4a", 0.1462, 0.2396, 0.1576], ["N", "4a", 0.2411, 0.3749, 0.2735], ["N", "4a", 0.3259, 0.302, 0.3492], ["H", "4a", 0.0729, 0.4848, 0.6171], ["H", "4a", 0.1654, 0.299, 0.4759], ["H", "4a", 0.1727, 0.1208, 0.7549], ["H", "4a", 0.261, 0.3872, 0.6386], ["H", "4a", 0.2609, 0.1872, 0.9554], ["H", "4a", 0.2648, 0.0676, 0.2164], ["H", "4a", 0.271, 0.4568, 0.0159], ["H", "4a", 0.3082, 0.1817, 0.6714], ["H", "4a", 0.3681, 0.448, 0.9322], ["H", "4a", 0.3261, 0.0934, 0.4427], ["H", "4a", 0.3774, 0.2645, 0.8517], ["H", "4a", 0.4164, 0.1221, 0.3516], ["H", "4a", 0.374, 0.3559, 0.0792], ["H", "4a", 0.4547, 0.091, 0.1064], ["H", "4a", 0.477, 0.0881, 0.9255]], "relaxed_in": "r²SCAN+rVV10", "starting_structure": "a measured one from the Crystallography Open Database"}, "ground_state": {"method": "r²SCAN+rVV10", "program": "dft", "energy_above_hull_meV_per_atom": 192, "band_gap_eV": 4.77, "magnetic_order": "none"}, "notes_on_the_results": {"notes": ["Spin–orbit coupling doesn't change the gap in r²SCAN on this structure, and so is taken not to change HSE06's.", "The remaining notes are on the crystal's structure and ground state.", "Its volume ends 5% smaller than in the measured structure from which it began."], "on_the_method": {"known_error": "In our tests on crystals other than halides to which it gave 4 to 6 eV, HSE06 missed 14 measured band gaps by 0.4 eV on average, nearly always too narrow, and 28 edges of absorption by as much, either way."}}, "run_times": {"this_property": ["HSE06 single point with band energies (70 atoms, 12 k-points, bands at 3 k-points): 72 s on 32 vCPUs (AMD EPYC).", "r²SCAN single point, 2 runs (70 atoms): 15 s (16 k-points) and 28 s (60 k-points) on 16 vCPUs (AMD EPYC).", "r²SCAN single point with band energies, 2 runs (70 atoms, 16 k-points): 30 s (bands at 20 k-points) and 51 s (bands at 45 k-points) on 16 vCPUs (AMD EPYC).", "r²SCAN+SOC single point with band energies (70 atoms, 16 k-points, with a search for the band edges over many further k-points): 3.5 min on 16 vCPUs (AMD EPYC).", "Together these used 2.1 vCPU-hours.", "Of these, the runs added for a study of the band edges with spin–orbit coupling (methods run: r²SCAN, r²SCAN+SOC) used 90 vCPU-minutes.", "A calculation may also rest on runs that weren't added for it."]}}